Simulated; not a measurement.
{"formula": "AgAlS2", "space_group": "R-3m", "property": "lattice thermal conductivity", "of": {"temperature_K": 300}, "method": {"name": "the phonons' Boltzmann equation with three-phonon, four-phonon and isotope scattering, and wave-like tunnelling between branches, on forces from r²SCAN", "program": "The DFT code, phono3py 4.13 and FourPhonon 1.3, with our own scripts for the force constants", "known_error": "In our tests near 300 K, some in PBEsol, crystals that were too anharmonic for this method or had imaginary modes came out at 0.3 to 4 times the measured value."}, "notes": ["The crystal is taken as perfectly ordered, and any mixing of its elements on one kind of site, as in a solid solution, would usually lower the conductivity, and greatly if their masses differ widely.", "Wavevectors q are in the reciprocal axes of the conventional cell.", "The remaining notes are on the crystal's structure and ground state.", "r²SCAN puts Cu's and Ag's filled d levels too high, so such a compound's gap is typically 0.6 to 1.1 eV too narrow, and can close."], "caution": "Some of these results are doubtful; see the notes after them.", "structure": {"cell": {"a": 3.53, "c": 21.859}, "sites": [["Ag", "3a", 0, 0, 0], ["Al", "3b", 0, 0, 0.5], ["S", "6c", 0, 0, 0.108]], "relaxed_in": "r²SCAN", "starting_structure": "a calculated one from the Alexandria database"}, "values": {"conductivity_W_per_m_K": null}, "ground_state": {"method": "r²SCAN", "program": "dft", "energy_above_hull_meV_per_atom": 57, "magnetic_order": "none"}, "notes_on_the_results": {"notes": ["The conductivity isn't settled, since at 300 K the calculated widths of its phonons are on average 10.3% of their frequencies, and we trust this perturbation theory only up to 8%. Without four-phonon scattering, whose calculated rates are unsure once they are so high, the mean width would be 1.4%. The fitted force constants give no imaginary phonon.", "The solution itself came to 8.09 W/(m K), as a mean over directions. That and the figures below may be far off, and count as no values. In our tests, crystals that were too anharmonic mostly came out at 0.4 to 0.9 times their measured conductivities, but CuI at 4 times. The force constants were fitted to the forces in 108 randomly displaced supercells, with Born charges found by perturbation theory with r²SCAN.", "By direction, the solution came to 7.96 W/(m K) in the plane of a and b, and 8.34 along c.", "The heat capacity is 1.86 MJ/(m³ K). In displacements as large as classical thermal motion's, the cubic forces are 17% of the harmonic ones. The strongest bonds set that figure, which says little of a loosely held atom. Over all the modes, most of which carry little heat, the phonons' widths are on average 10.3% of their frequencies, and would be 1.4% without four-phonon scattering. Four-phonon collisions make 24% of the scattering of those that carry the heat.", "Half of the heat is carried by phonons below 113 cm⁻¹, and nine tenths below 239, in a spectrum that reaches 495. Half is carried by free paths of over 17 nm, in modes that hold 4.5% of the heat capacity. Half is carried by phonons that are faster than 3.7 km/s, and half by those that live longer than 4.5 ps. These medians follow whichever modes still carry the heat, so more scattering can raise them.", "By frequency, in steps of 50 cm⁻¹ from zero, the shares of the heat are 20, 23, 28, 12, 9 and 4%, with 5% above 300. By branch, counted from the lowest at each wavevector, the first 6 carry 5, 3, 36, 22, 21 and 3%, and the other 6 together 10%.", "These are the 8 modes with the largest shares of the heat on this mesh of 3,969 wavevectors, each with its number of equivalent wavevectors, its frequency, speed and lifetime, and their joint share: branch 3 at q = (0, 1/21, 1/3), ×6, 42 cm⁻¹, 7.7 km/s, 35 ps, 3.2%; branch 3 at q = (1/21, 0, 1/3), ×6, 42 cm⁻¹, 7.5 km/s, 14 ps, 1.2%; branch 3 at q = (1/21, 2/21, 1/3), ×12, 47 cm⁻¹, 5.3 km/s, 19 ps, 1.2%; branch 3 at q = (1/21, 1/21, 1/3), ×12, 44 cm⁻¹, 6.1 km/s, 13 ps, 1.2%; branch 3 at q = (0, 0, 1/3), ×2, 41 cm⁻¹, 8.0 km/s, 26 ps, 1.1%; branch 3 at q = (0, 2/21, 1/3), ×6, 44 cm⁻¹, 6.3 km/s, 18 ps, 0.8%; branch 3 at q = (1/21, 0, 0), ×6, 25 cm⁻¹, 3.7 km/s, 34 ps, 0.8%; branch 3 at q = (1/7, 1/21, 1/3), ×12, 52 cm⁻¹, 5.1 km/s, 12 ps, 0.7%. The modes nearest Γ also stand for the longer waves that the mesh misses, so their shares, and those of the lowest frequencies, depend on the mesh. The four-phonon rates are sampled at random, so the lifetime and share of a mode that is scattered mostly that way can be far off.", "It would be 83% higher without four-phonon scattering, 1% higher with one isotope of each element, and 1% higher by relaxation times. The rise without four-phonon scattering is more than those collisions' share suggests, partly since it rests on modes with little other scattering, which are sampled coarsely. Tunnelling between modes gives 2% of it, or 0.16 W/(m K), which is left out of the shares of the heat above. Our own correction for the longest sound waves, which phono3py's mesh samples poorly, gives 4% of the conductivity. In grains of 100 nm, whose walls scatter every phonon, it is 6.43 W/(m K), or 79% as much. Of the heat in those grains, tunnelling aside, half is carried below 119 cm⁻¹ and nine tenths below 255, and the lowest three branches carry 37%. With tunnelling, the conductivity within such a grain is 6.71 W/(m K) along a, 6.71 along b and 5.89 along c.", "By the fitted force constants, the lowest optical mode at Γ is 66 cm⁻¹, moving the atoms mostly perpendicular to c, with 46% of its kinetic energy on Ag, 35% on S and 20% on Al; and the lowest mode of the waves that double the cell, at q = (0, 0, 3/2), is 17 cm⁻¹, moving the atoms mostly perpendicular to c, with 69% of its kinetic energy on S and 31% on Al. Under 40 cm⁻¹ the fit can be off by tens of cm⁻¹, and can hide a weak instability. A mode can be low because its atoms are heavy, so these shares needn't show which atom is held most loosely.", "At 300 K its phonons are strongly damped. Heat then also shifts their frequencies, which is left out, and can change the value by a third or more.", "In its harmonic spectrum, by frozen waves, a mode at Γ or on the zone's boundary is too soft, beside the calculation's noise, to be sure of its frequency or that it's real.", "The remaining notes are on the crystal's structure and ground state.", "The crystal lies 57 meV per atom above another structure of this formula, a measured one (COD 1509153) in space group I-42d."]}, "run_times": {"this_property": ["Drawing of randomly displaced supercells: 1 s on 4 vCPUs (AMD EPYC).", "r²SCAN single point, 106 runs: from 7 s (20 atoms, 12 k-points) to 49 s (32 atoms, 12 k-points) on 4 vCPUs, summing to 31 min.", "r²SCAN single point, 6 runs: from 6 s (28 atoms, 20 k-points) to 13 s (32 atoms, 24 k-points) on 16 vCPUs (AMD EPYC), summing to 61 s.", "r²SCAN DFPT permittivity and Born charges with their ground state (4 atoms, 242 k-points, further k-points of its own for the field's response): 49 s on 4 vCPUs (Intel Xeon).", "phono3py and FourPhonon, phonon Boltzmann transport with three-phonon scattering and randomly sampled four-phonon processes, after a fit of force constants to given forces (4 atoms, 3,969 three-phonon q-points): 4.3 min on 16 vCPUs (AMD EPYC).", "Together these used 3.6 vCPU-hours."]}}